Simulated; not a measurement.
{"title": "HF breaking the last Ge–Ge back bond of (*Ge)GeF₃, on Ge(110), with one H on each top Ge atom (after 2 HF)", "sort": "cleavage of the last back bond", "process": "chemical etching, by neutral molecules or atoms in a vacuum, with no ions, light or solvent", "equation": "(*Ge)GeF₃ + HF(g) → *GeH + GeF₄(g)", "notation": "A star marks an atom that is bound to the rest of the solid, a dot a dangling bond, and (g) one molecule or atom in the gas.", "surface": "Ge(110), with one H on each top Ge atom. On the reacting Ge atom, F took the place of H. The surface had already been through (*Ge)(*GeH)₂GeF + HF(g) → (*Ge)(*GeH)GeF₂ + *GeH₂. Then came (*Ge)(*GeH)GeF₂ + HF(g) → (*Ge)GeF₃ + *GeH₂. Each earlier step gave the lowest such product that a search found, whatever its barrier.", "molecules": ["HF, hydrogen fluoride"], "series": [{"series": "A molecule breaks one of a surface atom's bonds (the proton's relay: none; the surface: Ge(110), with one H on each top Ge atom; the site: 1; the bond: to *Ge (a back bond); the atom's end groups: F₃; the atom's bonds to the solid: 1; the earlier steps: 2 × HF)", "what_changes": "the etchant", "here": "HF"}, {"series": "A molecule breaks one of a surface atom's bonds (the etchant: HF; the surface: Ge(110), with one H on each top Ge atom; the site: 1; the bond: to *Ge (a back bond); the atom's end groups: F₃; the atom's bonds to the solid: 1; the earlier steps: 2 × HF)", "what_changes": "the proton's relay", "here": "none"}, {"series": "A molecule breaks one of a surface atom's bonds (the etchant: HF; the proton's relay: none; the atom's end groups: F₃; the atom's bonds to the solid: 1; the earlier steps: 2 × HF; the kind of bond: one to the solid)", "what_changes": "the surface and its site", "here": "Ge(110), with one H on each top Ge atom; site 1; (*Ge)GeF₃; bond to *Ge (a back bond)"}, {"series": "A molecule breaks one of a surface atom's bonds (the etchant: HF; the proton's relay: none; the surface: Ge(110), with one H on each top Ge atom; the site: 1; the atom's end groups at first: F; the kind of bond: one to the solid; the earlier steps' gas: HF)", "what_changes": "the number of earlier steps on that atom, and where an atom has unlike bonds the one that breaks", "here": "2, (*Ge)GeF₃, bond to *Ge (a back bond)"}, {"series": "A molecule breaks one of a surface atom's bonds (the etchant: HX; the proton's relay: none; the surface: Ge(110), with one H on each top Ge atom; the site: 1; the bond: to *Ge (a back bond); the atom's end groups: X₃; the atom's bonds to the solid: 1; the earlier steps: 2 × HX)", "what_changes": "the halogen X", "here": "F"}], "method": {"slab": "The slab was cut from the bulk crystal, with 5 atomic layers and an H-capped back. The lowest layer and its H are held. For this record DFT relaxed all but the 24 held atoms of the slab's 88 (Ge₆₀H₂₅F₃), in a periodic cell of 12.00 by 11.31 Å at 90° (1.36 nm²) that is 27.5 Å high. The cell's sides and the held atoms' places were set beforehand, with our DFT code, another plane-wave PAW code.", "dft": "Plane-wave PAW DFT in VASP 6.6.1, with a cutoff of 500 eV, a 2×2 mesh of k-points shifted from Γ by 0.5 and 0.5 of a step, Gaussian smearing of 0.01 eV and a dipole correction. Each gas is one molecule in a box, at the same cutoff. The PAW datasets are VASP's F_GW_new, Ge_GW, Ge_d and H_GW, whose projectors are applied in real space on slabs. Of an element's two, the one with the d shell as valence is for its atoms in the bonds that the search named, those that leave, those bound to N, O or F before the step, and a gas's. Structures were converged on r²SCAN+rVV10's own forces, to 0.045 eV/Å unless a doubt says otherwise, by our optimiser, in which a learned potential only chooses the next point. Each energy is then a single point from a fresh start, with its total moment held at a whole number. Where a closed shell on a slab had orbitals that polarise easily, or a narrow gap, a start with opposed moments was tried too, and a triplet if that won, if the gap was narrow or, in r²SCAN+rVV10, if one atom had filled and empty levels close together. A molecule with a small gap was tried at other total moments. Other methods began from r²SCAN+rVV10's moments, and on a slab kept an open shell's total. The lowest state is given, and that search can miss a lower one. The values in HSE06-D3(BJ), rev-vdW-DF2 and RPBE are such single points on r²SCAN+rVV10's structures, and not those methods' own minima or saddles. RPBE has no dispersion term, so can put a state that dispersion binds, as it does a large adsorbed molecule, far too high. Short launches in RPBE start each run, seed its spins, and print the charges of r²SCAN+rVV10's orbitals, which they then hold still. Their energies and forces, of which VASP can warn, aren't used. HSE06's exact exchange is on VASP's coarser grid (PRECFOCK = Fast), which by an estimate puts about 1% of such cases off by 0.02 to 0.05 eV, or over 10% of a small value.", "search": "Paths were searched with the potential PET-MAD (PET-MAD-S 1.6, learned from r²SCAN without spin), with D3(BJ) added. From 1 choice of reacting atoms it relaxed 306 poses with the bonds half made, tried to climb from 24 of them to saddles, and drove the bonds from 30 other starts, and found 11 paths, repeats included. 3 of the lowest paths were then tried in DFT. A path, or another reaction altogether, may exist. Beside those counts, a second search from 31 new starts, with another learned potential, offered DFT one further path. The lowest product was also sought by a second search, from new starts.", "zero_point_terms": "They are harmonic, from the vibrations of 10 atoms at and around the reacting bonds, with all the others held. DFT's are from central differences of 0.03 Å, which soften the turning of an X–H, so that a free H₂'s or HF's reads up to about 200i cm⁻¹. "}, "known_errors": ["Where 17 saddles from the same search were set against experiments, mostly for small molecules on silicon and metals, r²SCAN+rVV10's energy from the gas was off by 0.38 eV on average (70% of their mean size), and too low in 16. Against seven measured activation energies of eliminations from silanes, halodisilanes and germanes in the gas, r²SCAN+rVV10 with zero-point terms was off by 0.18 eV on average (8%), and missed our mark on the changes between like reactions (0.28 eV off, or about 100% of their mean size). On those molecules ωB97M-V (7%) and CCSD(T) (5%) met our marks. The highest step of one atom's removal didn't predict the measured activation energies of eight whole etches of Si and SiO₂, and missed our mark. Three of those, all by halogens or their atoms, had a stage for which no path to a stable product was found, and the other five were off by 0.8 eV on average (about 80%). These checks, and any counts of repeated searches, are from calculations in our DFT code, another code. The quickest 26 of 28 steps that were searched afresh in both codes had the same sort of outcome, though in one a search found only a part of the path. Their r²SCAN+rVV10 barriers and other energies differed by a mean 0.018 eV (under 2%), and by at most 0.05 eV but for two reaction energies (0.13 and 0.28 eV), whose searches probably found different products. The other 2 weren't compared.", "In a random 44 steps with a whole barrier, a harder search from another seed moved that by a mean 0.04 eV (3%), and lowered no highest saddle by over 0.05 eV, but in two it found only a barrier 0.3 or 0.5 eV (5 or 48%) higher. Of eight with a partial or stray path, it lowered one by 1.05 eV (75% of those barriers' mean). Of 11 with no barrier, it gave a saddle in one. ", "Energies are electronic ones, extrapolated to no smearing, with no zero-point, thermal or entropy terms and no spin–orbit coupling. They hold for this slab and coverage, and the slab's size wasn't varied for this case.", "A surface that earlier steps prepared may not be in its lowest form. ", "The earlier steps leave the group in a pit, where its neighbours' new atoms can press on it, and its leaving relieves that strain. "], "reacting_bonds": {"mechanism_searched": "The reacting Ge atom gains F, and the Ge atom from which it parts gains H.", "where_the_product's_search_began": "directly", "bonds_to_form": ["Ge49–F89", "Ge45–H90"], "bonds_to_break": ["F89–H90", "Ge49–Ge45"]}, "outcome": "No path for this step was found, so the barrier is unknown. The search ended thus: “The search hadn't ended after 540 DFT calculations.” The product is the lowest that a separate search with the potential found, relaxed by DFT.", "values": [{"quantity": "barrier", "definition": "No path was found.", "eV": null}, {"quantity": "adsorption energy", "definition": "The energy of the adsorbed complex less that of the reactants apart. It's negative where the gas binds, before it reacts. Only places near the reacting sites were searched.", "eV": {"r²SCAN+rVV10": -0.36, "HSE06-D3(BJ)": -0.32, "rev-vdW-DF2": -0.32, "RPBE": -0.14}, "agreement": "The slab's 3 methods with dispersion agree on the sign, and span 0.04 eV, or 11% of r²SCAN+rVV10's value. RPBE, without dispersion, has the same sign as r²SCAN+rVV10.", "zero_point_term_to_add_eV": {"r²SCAN+rVV10": 0.07}}, {"quantity": "reaction energy", "definition": "The energy of the products apart less that of the reactants apart. It's negative where the step releases energy.", "eV": {"r²SCAN+rVV10": -0.3, "HSE06-D3(BJ)": -0.28, "rev-vdW-DF2": -0.26, "RPBE": -1.2}, "agreement": "The slab's 3 methods with dispersion agree on the sign, and span 0.04 eV, or 13% of r²SCAN+rVV10's value. RPBE, without dispersion, has the same sign as r²SCAN+rVV10.", "zero_point_term_to_add_eV": {"r²SCAN+rVV10": 0.0}}], "states": {"about": "All of these are r²SCAN+rVV10's, unless a key names another method. An atom's number is its place in the cell, and a bonded neighbour is any atom within about 1.3 times the sum of the covalent radii, which at a saddle can be a mere contact. Energies count from the surface before the step, with any arriving gas far away. Stiff vibrations are the harmonic ones above 1300 cm⁻¹, of the atoms around the reacting bonds alone. A slab's gap and edges are those of the whole thin slab at its k-points, surface states and underside included, so they aren't the material's own. Those points omit Γ, so they can overstate even the slab's gap, and serve only to compare states. Where a molecule has no bound empty level, its LUMO is a state of its box. The dipole is the whole cell's, and is positive where its positive end is on top. Bader's charges are left out where their basins were doubtful, and on a slab with covalent bonds between like atoms, where their signs can mislead. Hirshfeld's are on another scale, and are usually several times smaller. ", "in_order": [{"state": "the surface before the step", "is": "a minimum", "lengths_Å": {"Ge49–Ge45": 2.53}, "bonded_neighbours_Å": {"Ge45": "Ge39 2.45, Ge37 2.46, Ge28 2.53, Ge49 2.53", "Ge49": "F85 1.74, F87 1.74, F84 1.75, Ge45 2.53"}, "hirshfeld_charges_e": {"Ge45": 0.04, "Ge49": 0.47}, "gap_eV": {"r²SCAN+rVV10": 1.74, "HSE06-D3(BJ)": 2.14}, "band_edges_from_the_vacuum_eV": {"r²SCAN+rVV10": {"highest_filled": -5.46, "lowest_empty": -3.72}, "HSE06-D3(BJ)": {"highest_filled": -5.64, "lowest_empty": -3.5}}, "dipole_e_Å": -0.4}, {"state": "the arriving gas", "is": "a molecule of HF", "lengths_Å": {"F89–H90": 0.92}, "stiff_vibrations_per_cm": [4055], "bonded_neighbours_Å": {"F89": "H90 0.92", "H90": "F89 0.92"}, "hirshfeld_charges_e": {"F89": -0.22, "H90": 0.22}, "homo_lumo_gap_eV": {"r²SCAN+rVV10": 9.72, "HSE06-D3(BJ)": 10.73}}, {"state": "the adsorbed complex", "is": "a minimum off the path, the lowest that was found with the gas whole, which may lie at another site", "energy_eV": -0.36, "lengths_Å": {"F89–H90": 0.94, "H90–F87": 1.7, "F89–F87": 2.63}, "stiff_vibrations_per_cm": [3723], "bonded_neighbours_Å": {"F87": "Ge49 1.78", "F89": "H90 0.94", "H90": "F89 0.94"}, "hirshfeld_charges_e": {"F87": -0.18, "F89": -0.23, "H90": 0.14}, "gap_eV": {"r²SCAN+rVV10": 1.64, "HSE06-D3(BJ)": 2.04}, "dipole_e_Å": -0.61}, {"state": "the surface after the step", "is": "a minimum", "lengths_Å": {"Ge45–H90": 1.54}, "stiff_vibrations_per_cm": [2066], "bonded_neighbours_Å": {"Ge45": "H90 1.54, Ge37 2.44, Ge39 2.44, Ge28 2.44", "H90": "Ge45 1.54"}, "hirshfeld_charges_e": {"Ge45": 0.05, "H90": -0.06}, "gap_eV": {"r²SCAN+rVV10": 2.18, "HSE06-D3(BJ)": 2.52}, "band_edges_from_the_vacuum_eV": {"r²SCAN+rVV10": {"highest_filled": -5.01, "lowest_empty": -2.83}, "HSE06-D3(BJ)": {"highest_filled": -5.19, "lowest_empty": -2.67}}, "dipole_e_Å": -0.02}, {"state": "the leaving gas", "is": "a molecule of GeF₄", "lengths_Å": {"Ge49–F89": 1.69}, "bonded_neighbours_Å": {"Ge49": "F84 1.69, F89 1.69, F85 1.69, F87 1.69", "F89": "Ge49 1.69"}, "hirshfeld_charges_e": {"Ge49": 0.79, "F89": -0.2}, "homo_lumo_gap_eV": {"r²SCAN+rVV10": 8.15, "HSE06-D3(BJ)": 9.75}}]}, "structures": {"about": "Positions in Å of the reacting groups and the atoms that hold them, with the vacuum along +z. The minima and saddles are r²SCAN+rVV10's. The slab is periodic in its plane, so two bonded atoms may be printed a cell apart.", "the surface before the step": "Ge28 6.00 1.42 11.35; Ge37 3.94 -1.52 13.28; Ge39 8.07 -1.53 13.29; Ge45 6.01 -0.19 13.30; Ge49 6.11 0.19 15.80; F84 5.87 -1.41 16.46; F85 5.05 1.02 16.91; F87 7.66 0.45 16.55", "the surface after the step": "Ge28 6.00 1.41 11.23; Ge37 4.00 -1.44 13.22; Ge39 8.01 -1.44 13.22; Ge45 6.00 -0.06 13.18; H90 6.00 0.81 14.45"}, "run_times": ["r²SCAN+rVV10 relaxation in VASP, with the learned potential PET-MAD choosing the steps (84 atoms): 532 s on 16 vCPUs (AMD EPYC).", "r²SCAN+rVV10 single point in VASP, after a rough start in RPBE, 19 runs (84 to 90 atoms): 218 to 641 s each on 32 vCPUs (AMD EPYC, Intel Xeon).", "search for the lowest product with the learned potential PET-MAD and D3(BJ), 3 runs (86 to 90 atoms): 137 to 389 s each on 16 vCPUs (AMD EPYC, Intel Xeon).", "r²SCAN+rVV10 relaxation in VASP, with the learned potential PET-MAD choosing the steps, 18 runs (84 to 90 atoms): 519 to 1,674 s each on 32 vCPUs (AMD EPYC, Intel Xeon).", "r²SCAN+rVV10 relaxation of a molecule in VASP, with the learned potential PET-MAD choosing the steps, 3 runs (2 to 5 atoms): 99 to 200 s each on 8 vCPUs (AMD EPYC, Intel Xeon).", "r²SCAN+rVV10 single point of a molecule in VASP, after a rough start in RPBE, 3 runs (2 to 5 atoms): 93 to 141 s each on 8 vCPUs (AMD EPYC, Intel Xeon).", "relaxations with the learned potential PET-MAD and D3(BJ) (88 atoms): 258 s on 8 vCPUs (AMD EPYC).", "search for the step's paths with the learned potential PET-MAD and D3(BJ), 2 runs (90 atoms): 4,517 to 5,788 s each on 16 vCPUs (AMD EPYC, Intel Xeon).", "starts for a second search with the learned potential PET-MAD and D3(BJ), 2 runs (90 atoms): 198 to 208 s each on 8 vCPUs (AMD EPYC, Intel Xeon).", "searches for saddles and their ends with a learned potential, and not DFT, 2 runs (90 atoms): 102 to 143 s each on one shared H100.", "single points on a second search's paths with the learned potential PET-MAD and D3(BJ), 2 runs (90 atoms): 63 to 65 s each on 4 vCPUs (Intel Xeon).", "r²SCAN+rVV10 search for saddles and their ends in VASP, with the learned potential PET-MAD choosing the steps, 2 runs (90 atoms): 55,963 to 75,274 s each on 32 vCPUs (AMD EPYC, Intel Xeon).", "first guesses at the step's saddles with the learned potential PET-MAD and D3(BJ) (90 atoms): 186 s on 16 vCPUs (Intel Xeon).", "relaxations with a learned potential, and not DFT (85 atoms): 15 s on one shared H100.", "checks of the proposed structures with the learned potential PET-MAD and D3(BJ) (90 atoms): 32 s on 8 vCPUs (Intel Xeon).", "rev-vdW-DF2 single point of a molecule in VASP, after a rough start in RPBE, 2 runs (2 to 5 atoms): 34 to 37 s each on 8 vCPUs (AMD EPYC, Intel Xeon).", "RPBE single point of a molecule in VASP, after a rough start in RPBE, 2 runs (2 to 5 atoms): 20 to 24 s each on 8 vCPUs (AMD EPYC, Intel Xeon).", "HSE06-D3(BJ) single point of a molecule in VASP, after a rough start in RPBE, 2 runs (2 to 5 atoms): 30 to 34 s each on 8 vCPUs (AMD EPYC, Intel Xeon).", "rev-vdW-DF2 single point in VASP, after a rough start in RPBE, 4 runs (85 to 90 atoms): 257 to 412 s each on 16 vCPUs (AMD EPYC).", "RPBE single point in VASP, after a rough start in RPBE, 4 runs (85 to 90 atoms): 144 to 370 s each on 16 vCPUs (AMD EPYC, Intel Xeon).", "HSE06-D3(BJ) single point in VASP, after a rough start in RPBE, 4 runs (85 to 90 atoms): 837 to 1,747 s each on 32 vCPUs (AMD EPYC, Intel Xeon).", "r²SCAN+rVV10 force constants by finite differences in VASP, 4 runs (85 to 90 atoms): 2,657 to 10,123 s each on 32 vCPUs (AMD EPYC).", "r²SCAN+rVV10 force constants by finite differences in VASP, 2 runs (2 to 5 atoms): 263 to 847 s each on 8 vCPUs (AMD EPYC, Intel Xeon)."]}